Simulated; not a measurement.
{"formula": "TlIn5S6", "space_group": "P2_1/m", "property": "barrier to an atom's migration", "of": {"atom": "S", "mechanism": "interstitial", "path": "the easiest"}, "method": {"name": "r²SCAN+rVV10 in a supercell, on paths from nudged elastic bands in the learned potential PET-MAD", "program": "The DFT code, with UPET 0.3.1 and ASE 3.30 for the paths", "known_error": "For insulators' own interstitials we have compared only four barriers with measurements, and plain r²SCAN was 0.2 to 0.4 eV too low for F in three fluorites, and 0.06 for Ag in AgBr; the highest of those barriers is about 1.0 eV."}, "notes": ["The barrier is the least energy, above the lowest form of one isolated interstitial, at which the hops that were found join into an endless path. The energy to make the interstitial, its binding to other defects, and zero-point motion are left out.", "The supercell has 72 atoms and repeats every 8.8 Å, with the crystal's lattice held. The supercell is neutral, but its interstitial may pass charge to the crystal's bands, and a real one may be charged.", "The potential's own figures, the hops' lengths and the size corrections come from structures that the learned potential PET-MAD relaxed and DFT didn't. The potential was trained on r²SCAN.", "Each energy has its own size correction, for the strain between the defect and its periodic copies, which the potential finds in a cell of 288 atoms.", "The limiting hop is that of DFT's path, and needn't be the one that sets the potential's own barrier.", "For such a defect a potential can be much farther from DFT than for a simple ion in a salt.", "The search follows a limited number of forms and hops, and can miss a lower path.", "Fixed settings of the search for hops, unless a run says otherwise: BFGS relaxes the defect's forms to 0.015 eV/Å or for 150 steps, whichever comes first. Each hop is first relaxed halfway along, in up to 5 of the roomiest ways past the atoms in between. Only hops that may bear on a barrier, and a few more, get a band, by one of those ways. Another way gets one only if its middle lies below that band's top, so a lower way can be missed. A band starts with 5 to 9 images between its ends, and has springs of 1 eV/Å² and the improved tangent. FIRE moves it to 0.3 eV/Å or for 25 steps, and then, with its top image climbing and looser limits for the others, to 0.04 eV/Å or for 80 steps. A band that passes a resting place is split there. A top image that hasn't settled is then moved on its own, by BFGS. A hop is given up if its ends relax to other places, if over 0.12 eV/Å is left on its top image, or if an atom jumps over 2.2 Å between images. In a larger cell BFGS relaxes each form and saddle to 0.01 eV/Å or for 110 steps, with a saddle kept from moving along its unstable mode, or along its band if none is found. It counts as lost there if its fastest atom's distance to one of its 4 nearest neighbours changes by over 0.3 Å. Any band still running 120 minutes into the search is stopped, and so is any relaxation at 180 minutes.", "Fixed settings of the denser bands in PET-MAD: up to 12 hops that still have no saddle, and may decide the easiest path or the barrier that was asked for, get such bands from two starts, and keep the lower. Those have 7 to 35 images between their ends, whatever number the run has set, and springs of 5 eV/Å². FIRE moves them whole for up to 250 steps, and only then do their top images climb, by BFGS. They are given up 220 minutes into the search, and in this potential the search's other two limits on time are 180 minutes longer than usual.", "Fixed settings of DFT's correction of a hop: it takes up to 10 quasi-Newton steps, which start from the potential's force constants and move no atom over 0.2 Å. They end once the next is predicted to change the energy by under 0.02 eV, or 0.06 after the last that is allowed, and that change is added. A saddle whose first forces reach 0.15 eV/Å (rms) is also tested by a step off it, if any step is left.", "The values leave out spin–orbit coupling.", "The remaining notes are on the crystal's structure and ground state.", "The gap in r²SCAN+rVV10 is typically 20 to 30% too narrow, by our tests."], "structure": {"cell": {"a": 8.796, "b": 3.924, "c": 17.499, "beta": 95.25}, "sites": [["Tl", "2e", 0.1185, 0.25, 0.2168], ["In", "2e", 0.1982, 0.25, 0.007], ["In", "2e", 0.3892, 0.25, 0.888], ["In", "2e", 0.4665, 0.25, 0.3838], ["In", "2e", 0.7305, 0.25, 0.3126], ["In", "2e", 0.8438, 0.25, 0.5447], ["S", "2e", 0.1938, 0.25, 0.7671], ["S", "2e", 0.3373, 0.25, 0.5071], ["S", "2e", 0.4441, 0.25, 0.1333], ["S", "2e", 0.7028, 0.25, 0.6684], ["S", "2e", 0.9074, 0.25, 0.9244], ["S", "2e", 0.966, 0.25, 0.4119]], "relaxed_in": "r²SCAN+rVV10", "starting_structure": "a calculated one from the Materials Project"}, "values": {"barrier_eV": 1.49, "path_crosses_the_crystal": "along b", "hops_calculated_in_DFT": [{"between": "two like interstitial sites", "length_Å": 3.92, "direction": "along b", "saddle_above_the_lowest_form_eV": 1.49}, {"between": "two like interstitial sites", "length_Å": 2.7, "saddle_above_the_lowest_form_eV": 1.56}], "neighbours_of_the_moving_atom": {"at_the_limiting_saddle": "4 In at 2.56 to 2.59 Å and 5 S at 3.28 to 3.84 Å", "nearest_other_atom_there": "In at 3.43 Å", "nearest_In_there_had_they_not_moved": "2.36 to 2.47 Å"}, "size_correction_in_the_barrier_eV": -0.07, "by_the_learned_potential_alone": {"barrier_eV": 1.45, "energies_along_the_limiting_hop_without_size_correction_eV": [0.0, 0.11, 0.25, 0.37, 0.63, 1.6, 0.39, 0.15, 0.0], "limiting_hop_bows_by_Å": 0.9}}, "ground_state": {"method": "r²SCAN+rVV10", "program": "dft", "energy_above_hull_meV_per_atom": 0, "magnetic_order": "none"}, "notes_on_the_results": {"notes": ["As the potential relaxes it, without DFT, the interstitial is at (0.61, 0.75, 0.01), with 2 In at 2.40 Å and 3 S at 3.22 to 3.76 Å.", "The interstitial and the saddle were both started with a spin, and ended with none.", "On the potential's interstitial and saddle, r²SCAN+rVV10 found forces of 0.15 eV/Å (rms). Relaxing them in r²SCAN+rVV10 moved atoms by up to 0.27 Å. That took 1 step for the interstitial and 6 steps for the saddle.", "Of 4 candidate hops, the potential has a finished band for each. With no correction for the cell's size, it has the limiting hop's top at 1.60 eV. The lowest hops that this calculation left to the potential are one in which 2 atoms move together, by 5.82 and 3.70 Å, with its top at 2.12 eV by a path that bows 2.7 Å; one in which 2 atoms move together, by 4.32 and 3.68 Å, at 2.29 eV.", "By the potential alone, on structures that it relaxed and with its size corrections, joining hops into one network in the ab plane takes 0.57 eV more than its own easiest path. The search tries no hop longer than 6.3 Å, and that network's highest hop is nearly that long, so it may have missed a lower path. As the potential relaxes it, the path of that network's highest hop bows 2.7 Å, so there may be other ways between its ends, which weren't followed. The search sought no hop to a further resting place, which the potential alone puts 1.52 eV above the lowest form in the cell of 72 atoms. That is below the potential's own top for that network's highest hop, so a path by way of it might be lower.", "No barrier is given for all three directions, since the search in the learned potential found no path in all three directions among the hops of up to 6.3 Å that it screened. Longer hops, and paths by way of any but the lowest few resting places, weren't tried.", "In the supercell the potential has 1.41 eV for the saddle that limits its own easiest path, and on the same structures, with no atom moved, a second potential, PET-OMat, has 1.32 eV."]}, "run_times": {"this_property": ["The learned potential PET-MAD, relaxations and nudged elastic bands for an interstitial's hops, then single points of the smaller cell in PET-OMat (73 atoms, at least 4 paths, minima and saddles relaxed again with 289 atoms): 3.1 h on 16 vCPUs (Intel Xeon).", "The learned potential PET-MAD, finite-difference Hessian to precondition DFT's steps, 3 runs (73 atoms): 83 to 97 s each on 4 vCPUs (AMD EPYC), summing to 4.5 min.", "r²SCAN+rVV10 single point, 12 runs (73 atoms, 1 k-point, spin-polarised): 16 to 37 s each on 16 vCPUs, summing to 4.8 min.", "Together these used 51 vCPU-hours."]}}